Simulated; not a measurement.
{"formula": "Cs4KLiFe2F12", "space_group": "R-3m", "property": "magnetic ground state among collinear orders", "method": {"name": "r²SCAN+U (U = 2.5 eV on Fe)", "program": "dft", "known_error": "On oxides and halides with a U in our tests, it told rightly whether a magnet has a net moment or is an antiferromagnet in 158 of 184, missed measured ordered moments by 0.3 μB on average, and gave an order to 10 of 11 that really have none. Its competing phases and elements may have used one too. Put on one zero, their energies agreed within 0.13 meV per atom in nine of ten, but about one magnetic run in fifty ended in another state."}, "notes": ["The moments are spins alone, and a site's is that within a sphere whose radius is about 0.4 of its atom's shortest bond.", "A label such as F1 counts that element's sites, in the structure's order.", "In our tests on five chlorides and bromides, the gap in r²SCAN with a U was up to 1.5 eV too narrow. We have tested no fluoride, whose gap may be several eV too narrow."], "caution": "Some of these results are doubtful; see the notes after them.", "structure": {"cell": {"a": 6.344, "c": 30.877}, "sites": [["Cs", "6c", 0, 0, 0.1333], ["Cs", "6c", 0, 0, 0.2855], ["K", "3a", 0, 0, 0], ["Li", "3b", 0, 0, 0.5], ["Fe", "6c", 0, 0, 0.4159], ["F", "18h", 0.1384, 0.8616, 0.4565], ["F", "18h", 0.1457, 0.8543, 0.6184]], "relaxed_in": "r²SCAN+U (U = 2.5 eV on Fe)", "starting_structure": "a calculated one from the Materials Project"}, "values": {"magnetic_order": "antiferromagnetic", "kind_of_order_is_decided_in_this_method": false, "net_moment_μB_per_formula_unit": 0.0, "site_moments_μB": {"Fe": [4.06, -4.06], "F1": [0.09, -0.09], "F2": [0.1, -0.1]}, "list_of_orders": [{"order": "the ground state's order (spins opposed in all of the Fe–Fe pairs at 5.19 Å and all at 6.28 Å)", "energy_meV_per_magnetic_atom": -0.2}, {"order": "spins opposed in all of the Fe–Fe pairs at 5.19 Å and 1/3 at 6.28 Å", "energy_meV_per_magnetic_atom": -0.2}, {"order": "spins opposed in all of the Fe–Fe pairs at 5.19 Å and 2/3 at 6.28 Å", "energy_meV_per_magnetic_atom": -0.1}, {"order": "spins opposed in none of the Fe–Fe pairs at 5.19 Å and 1/3 at 6.28 Å", "energy_meV_per_magnetic_atom": -0.1}, {"order": "parallel spins", "energy_meV_per_magnetic_atom": 0}]}, "ground_state": {"method": "r²SCAN+U", "program": "dft", "energy_above_hull_meV_per_atom": 0}, "notes_on_the_results": {"notes": ["By their coarse meshes of k-points, the list's energies can be several meV off.", "The lowest orders that were compared lie within 1 meV per magnetic atom of each other, so in this method the crystal would order only below about 10 K, if at all, unless other pairs of spins couple more strongly.", "The magnetic order is undecided, since the lowest states are too close to rank with confidence. One of them has a net moment of 10.0 μB per formula unit, and the values are for another. Spins are opposed in all of the Fe–Fe pairs at 5.19 Å and in all at 6.28 Å. The spins form alternating (001) layers, 5.2 Å apart.", "This is the lowest state found from nine collinear starts. The list's distances and energies, per Fe, are from rougher runs with fewer k-points, on the structure relaxed from parallel spins. With the full k-points, and relaxed only where that promised a gain, this state lies 0.2 meV per Fe below parallel spins. Relaxing this order promised next to no gain, so its structure is the one to which the parallel start relaxed. The gap depends on the order: in r²SCAN+U and on the same k-points, another state, with a net moment of 10.0 μB per formula unit, has a gap that is 0.08 eV narrower. The list leaves out further states, from −0.1 up."]}}